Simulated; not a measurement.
{"formula": "Tl2HgGeTe4", "space_group": "I-42m", "property": "Pockels effect", "method": {"name": "r²SCAN perturbation theory for χ⁽²⁾, the Raman tensors and the Born charges, and r²SCAN+rVV10 finite displacements for the vibrations at Γ, in a clamped cell at 0 K and at low optical frequency", "program": "The DFT code, with our own scripts for combining those by Veithen, Gonze and Ghosez's formula", "known_error": "The error of these figures isn't known, since our tests against measurement counted no such run."}, "notes": ["If spin–orbit coupling, which this response leaves out, makes the real gap narrower than r²SCAN's is without it, the electrons' response is probably larger, and if it closes or inverts the gap these values don't hold.", "The remaining notes are on the crystal's structure and ground state.", "The ground state's two gaps alone don't show whether spin–orbit coupling has inverted the bands."], "caution": "Some of these results are doubtful; see the notes after them.", "structure": {"cell": {"a": 8.421, "c": 7.121}, "sites": [["Tl", "4c", 0, 0.5, 0], ["Hg", "2a", 0, 0, 0], ["Ge", "2b", 0, 0, 0.5], ["Te", "8i", 0.1749, 0.1749, 0.2763]], "relaxed_in": "r²SCAN+rVV10", "starting_structure": "a measured one from the Crystallography Open Database"}, "values": {"largest_r_pm_per_V": null, "largest_n3r_pm_per_V": null, "largest_n3r_over_the_permittivity_along_the_field_pm_per_V": null}, "ground_state": {"method": "r²SCAN+rVV10", "program": "dft", "energy_above_hull_meV_per_atom": 0, "magnetic_order": "none"}, "notes_on_the_results": {"notes": ["This run failed a check, so its figures are only in these notes, as calculated, and aren't given as values. In r²SCAN+rVV10 the gap is only 0.15 eV, under our limit of 0.3 eV, below which a response of third order may be far off. In r²SCAN+rVV10 the least direct gap is only 0.47 eV, under our limit of 0.7 eV, below which a response of third order depends strongly on the gap, and may not be converged.", "The electrons' response keeps r²SCAN's own gap, which is about 0.6 eV on its k-mesh, though a mesh can miss the band edges. The cell is clamped, as above its acoustic resonances, so the part that a piezoelectric strain adds is left out.", "r in pm/V, with its electrons' and its ions' parts in brackets, and x, y and z along a, b and c: r₄₁ = +4.42 (+3.15, +1.27), r₆₃ = +0.78 (+3.50, −2.73), and symmetry gives the rest.", "The largest coefficient for any polarisation of the light and direction of the field is 4.43 pm/V, for light polarised at θ = 45° from z and φ = 45° from x, and a field at θ = 85° from z and φ = 45° from x. The clamped permittivity along that field is 27.5.", "Of that coefficient, taken as positive, the electrons give +3.29 pm/V and the ions +1.14. The ions' largest parts come from the vibrations at 46 cm⁻¹ (−3.29 pm/V, with its kinetic energy 42% on Tl, 41% on Te and 14% on Ge), 83 cm⁻¹ (+3.07 pm/V, with 86% on Te) and 22 cm⁻¹ (+1.27 pm/V, with 58% on Tl, 29% on Hg and 14% on Te). An assumed error of 0.06 eV/Å² in the force constants could change the largest r by about 0.51 pm/V.", "The electrons' refractive index n at low frequency is 3.679 for light polarised across c and 3.881 along it. A field E changes the refractive index n by −n³rE/2.", "The product n³r reaches 239 pm/V, for about the same light and field as r.", "The ratio of n³r to the clamped permittivity along the field reaches 8.73 pm/V, for about the same light and field as r.", "The remaining notes are on the crystal's structure and ground state.", "In r²SCAN+rVV10, a gap as narrow as this crystal's is often half the real one, or less."]}, "run_times": {"this_property": ["r²SCAN DFPT Raman tensors and χ⁽²⁾ with their ground state (8 atoms, 4×4×4 k-mesh, 8×8×8 k-mesh for the density and further k-points of its own for the field's response): 21 min on 16 vCPUs (AMD EPYC).", "r²SCAN+rVV10 finite-difference Γ-point phonons with their ground state (8 atoms, 192 k-points): 67 s on 16 vCPUs (AMD EPYC).", "r²SCAN DFPT permittivity and Born charges with their ground state (8 atoms, 192 k-points, 8×8×8 k-mesh for the density and further k-points of its own for the field's response): 81 s on 16 vCPUs (AMD EPYC).", "Together these used 6.2 vCPU-hours."]}}